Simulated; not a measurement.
{"series": "Responses to fields and strains: Hf0.5Zr0.5O2 with 2 Y on cation sites and 2 X on anion sites, in a cell of 32 formula units, stress-free", "what_changes": "the element X", "about": "These values are gathered from the members' own records, and the series may have further members that aren't given here. A pair of members is compared in the methods that have both. The methods disagree on it if two put it in opposite orders, each by more than any stated margin, and it's otherwise too close to tell if one is within that margin. Signs are counted likewise. A percentage is null where the mean size is within the margin. Agreement between methods doesn't show that they're right.", "quantities": [{"quantity": "the polar phase's mean static permittivity", "methods_and_checks": ["DFT, for one domain at 0 K, from structures that the learned potential PET-MAD proposed. Each functional has its own relaxations. Against measurements, the static permittivity of stress-free cells in r²SCAN+rVV10 had errors of −31 to +145% (8 values) in HfO2 and its alloys and −11 to +27% (6 values) in ZrO2 and its alloys."], "members": [{"member": "F", "r²SCAN+rVV10": 22.4, "r²SCAN": 23.1, "PBEsol": 23.7, "LDA": 22.2, "HSE06": 22.3}, {"member": "Cl", "r²SCAN+rVV10": 23.3, "r²SCAN": 24.2, "PBEsol": 24.7, "LDA": 23.0, "HSE06": 23.4}, {"member": "H", "r²SCAN+rVV10": 22.7, "r²SCAN": 23.4, "PBEsol": 23.9, "LDA": 22.6, "HSE06": 22.5}], "agreement": {"margin": 0.2, "all methods": {"on_each_member's_sign": {"agree": 3, "disagree": 0}, "on_each_pair's_order": {"agree": 2, "disagree": 0, "too_close_to_tell": 1}}, "r²SCAN against r²SCAN+rVV10": {"on_each_member's_sign": {"agree": 3, "disagree": 0}, "on_each_pair's_order": {"agree": 3, "disagree": 0}, "mean_difference": 0.767, "mean_absolute_difference_as_percent_of_the_mean_size": 3.4, "mean_absolute_difference_in_changes_between_members_as_percent_of_their_mean_size": 22.2}, "PBEsol against r²SCAN+rVV10": {"on_each_member's_sign": {"agree": 3, "disagree": 0}, "on_each_pair's_order": {"agree": 2, "disagree": 0, "too_close_to_tell": 1}, "mean_difference": 1.3, "mean_absolute_difference_as_percent_of_the_mean_size": 5.7, "mean_absolute_difference_in_changes_between_members_as_percent_of_their_mean_size": 22.2}, "LDA against r²SCAN+rVV10": {"on_each_member's_sign": {"agree": 3, "disagree": 0}, "on_each_pair's_order": {"agree": 3, "disagree": 0}, "mean_difference": -0.2, "mean_absolute_difference_as_percent_of_the_mean_size": 0.9, "mean_absolute_difference_in_changes_between_members_as_percent_of_their_mean_size": 22.2}, "HSE06 against r²SCAN+rVV10": {"on_each_member's_sign": {"agree": 3, "disagree": 0}, "on_each_pair's_order": {"agree": 2, "disagree": 0, "too_close_to_tell": 1}, "mean_difference": -0.0667, "mean_absolute_difference_as_percent_of_the_mean_size": 0.6, "mean_absolute_difference_in_changes_between_members_as_percent_of_their_mean_size": 33.3}}}, {"quantity": "the polar phase's e33, in C/m²", "methods_and_checks": ["DFT, for one domain at 0 K, from structures that the learned potential PET-MAD proposed. Each functional has its own relaxations. Signs are for an axis along the polarisation, as counted from the fluorite structure. This quantity wasn't checked against measurements in HfO2 or ZrO2."], "members": [{"member": "F", "r²SCAN+rVV10": -1.45, "r²SCAN": -1.3, "PBEsol": -1.36, "LDA": -1.53, "HSE06": -1.27}, {"member": "Cl", "r²SCAN+rVV10": -1.62, "r²SCAN": -1.52, "PBEsol": -1.55, "LDA": -1.71, "HSE06": -1.57}, {"member": "H", "r²SCAN+rVV10": -1.44, "r²SCAN": -1.28, "PBEsol": -1.36, "LDA": -1.55, "HSE06": -1.22}], "agreement": {"margin": 0.015, "all methods": {"on_each_member's_sign": {"agree": 3, "disagree": 0}, "on_each_pair's_order": {"agree": 2, "disagree": 1}}, "r²SCAN against r²SCAN+rVV10": {"on_each_member's_sign": {"agree": 3, "disagree": 0}, "on_each_pair's_order": {"agree": 2, "disagree": 0, "too_close_to_tell": 1}, "mean_difference": 0.137, "mean_absolute_difference_as_percent_of_the_mean_size": 9.1, "mean_absolute_difference_in_changes_between_members_as_percent_of_their_mean_size": 33.3}, "PBEsol against r²SCAN+rVV10": {"on_each_member's_sign": {"agree": 3, "disagree": 0}, "on_each_pair's_order": {"agree": 2, "disagree": 0, "too_close_to_tell": 1}, "mean_difference": 0.08, "mean_absolute_difference_as_percent_of_the_mean_size": 5.3, "mean_absolute_difference_in_changes_between_members_as_percent_of_their_mean_size": 11.1}, "LDA against r²SCAN+rVV10": {"on_each_member's_sign": {"agree": 3, "disagree": 0}, "on_each_pair's_order": {"agree": 2, "disagree": 0, "too_close_to_tell": 1}, "mean_difference": -0.0933, "mean_absolute_difference_as_percent_of_the_mean_size": 6.2, "mean_absolute_difference_in_changes_between_members_as_percent_of_their_mean_size": 16.7}, "HSE06 against r²SCAN+rVV10": {"on_each_member's_sign": {"agree": 3, "disagree": 0}, "on_each_pair's_order": {"agree": 2, "disagree": 0, "too_close_to_tell": 1}, "mean_difference": 0.15, "mean_absolute_difference_as_percent_of_the_mean_size": 10.0, "mean_absolute_difference_in_changes_between_members_as_percent_of_their_mean_size": 94.4}}}, {"quantity": "the polar phase's d33 with its plane clamped, in pm/V", "methods_and_checks": ["DFT, for one domain at 0 K, from structures that the learned potential PET-MAD proposed. Each functional has its own relaxations. Signs are for an axis along the polarisation, as counted from the fluorite structure. This quantity wasn't checked against measurements in HfO2 or ZrO2."], "members": [{"member": "F", "r²SCAN+rVV10": -3.86, "r²SCAN": -3.42, "PBEsol": -3.72, "LDA": -4.07, "HSE06": -3.23}, {"member": "Cl", "r²SCAN+rVV10": -4.56, "r²SCAN": -4.26, "PBEsol": -4.54, "LDA": -4.85, "HSE06": -4.29}, {"member": "H", "r²SCAN+rVV10": -3.83, "r²SCAN": -3.36, "PBEsol": -3.74, "LDA": -4.12, "HSE06": -3.12}], "agreement": {"margin": 0.05, "all methods": {"on_each_member's_sign": {"agree": 3, "disagree": 0}, "on_each_pair's_order": {"agree": 2, "disagree": 0, "too_close_to_tell": 1}}, "r²SCAN against r²SCAN+rVV10": {"on_each_member's_sign": {"agree": 3, "disagree": 0}, "on_each_pair's_order": {"agree": 2, "disagree": 0, "too_close_to_tell": 1}, "mean_difference": 0.403, "mean_absolute_difference_as_percent_of_the_mean_size": 9.9, "mean_absolute_difference_in_changes_between_members_as_percent_of_their_mean_size": 23.3}, "PBEsol against r²SCAN+rVV10": {"on_each_member's_sign": {"agree": 3, "disagree": 0}, "on_each_pair's_order": {"agree": 2, "disagree": 0, "too_close_to_tell": 1}, "mean_difference": 0.0833, "mean_absolute_difference_as_percent_of_the_mean_size": 2.0, "mean_absolute_difference_in_changes_between_members_as_percent_of_their_mean_size": 16.4}, "LDA against r²SCAN+rVV10": {"on_each_member's_sign": {"agree": 3, "disagree": 0}, "on_each_pair's_order": {"agree": 2, "disagree": 0, "too_close_to_tell": 1}, "mean_difference": -0.263, "mean_absolute_difference_as_percent_of_the_mean_size": 6.4, "mean_absolute_difference_in_changes_between_members_as_percent_of_their_mean_size": 11.0}, "HSE06 against r²SCAN+rVV10": {"on_each_member's_sign": {"agree": 3, "disagree": 0}, "on_each_pair's_order": {"agree": 2, "disagree": 0, "too_close_to_tell": 1}, "mean_difference": 0.537, "mean_absolute_difference_as_percent_of_the_mean_size": 13.1, "mean_absolute_difference_in_changes_between_members_as_percent_of_their_mean_size": 60.3}}}, {"quantity": "the tetragonal phase's mean static permittivity", "methods_and_checks": ["DFT, for one domain at 0 K, from structures that the learned potential PET-MAD proposed. Each functional has its own relaxations. Against measurements, the static permittivity of stress-free cells in r²SCAN+rVV10 had errors of −31 to +145% (8 values) in HfO2 and its alloys and −11 to +27% (6 values) in ZrO2 and its alloys."], "members": [{"member": "F", "note": "In r²SCAN and HSE06 the tetragonal cell has distorted with the cell's own period, and only 53 to 57% of the Hf and Zr that could have eight bonds keep them. That can halve its permittivity. The other methods are in a less distorted form. The tetragonal phase's atoms moved further after its cell was relaxed, which leaves a stress of 1.0 GPa in r²SCAN.", "r²SCAN+rVV10": 47.7, "r²SCAN": 40.0, "PBEsol": 50.5, "LDA": 41.7, "HSE06": 37.3}, {"member": "Cl", "note": "In every method the tetragonal cell has distorted with the cell's own period, and only 40 to 60% of the Hf and Zr that could have eight bonds keep them. That can halve its permittivity.", "r²SCAN+rVV10": 48.6, "r²SCAN": 47.6, "PBEsol": 51.4, "LDA": 48.3, "HSE06": 47.0}, {"member": "H", "note": "In r²SCAN the tetragonal cell has distorted with the cell's own period, and only 57% of the Hf and Zr that could have eight bonds keep them. That can halve its permittivity. The other methods are in a less distorted form.", "r²SCAN+rVV10": 55.5, "r²SCAN": 39.0, "PBEsol": 55.3, "LDA": 40.1, "HSE06": 65.4}], "agreement": {"margin": 0.5, "all methods": {"on_each_member's_sign": {"agree": 3, "disagree": 0}, "on_each_pair's_order": {"agree": 1, "disagree": 2}}, "r²SCAN against r²SCAN+rVV10": {"on_each_member's_sign": {"agree": 3, "disagree": 0}, "on_each_pair's_order": {"agree": 1, "disagree": 2}, "mean_difference": -8.4, "mean_absolute_difference_as_percent_of_the_mean_size": 16.6, "mean_absolute_difference_in_changes_between_members_as_percent_of_their_mean_size": 198.7}, "PBEsol against r²SCAN+rVV10": {"on_each_member's_sign": {"agree": 3, "disagree": 0}, "on_each_pair's_order": {"agree": 3, "disagree": 0}, "mean_difference": 1.8, "mean_absolute_difference_as_percent_of_the_mean_size": 3.8, "mean_absolute_difference_in_changes_between_members_as_percent_of_their_mean_size": 38.5}, "LDA against r²SCAN+rVV10": {"on_each_member's_sign": {"agree": 3, "disagree": 0}, "on_each_pair's_order": {"agree": 1, "disagree": 2}, "mean_difference": -7.23, "mean_absolute_difference_as_percent_of_the_mean_size": 14.3, "mean_absolute_difference_in_changes_between_members_as_percent_of_their_mean_size": 193.6}, "HSE06 against r²SCAN+rVV10": {"on_each_member's_sign": {"agree": 3, "disagree": 0}, "on_each_pair's_order": {"agree": 3, "disagree": 0}, "mean_difference": -0.7, "mean_absolute_difference_as_percent_of_the_mean_size": 14.4, "mean_absolute_difference_in_changes_between_members_as_percent_of_their_mean_size": 260.3}}}, {"quantity": "the monoclinic phase's mean static permittivity", "methods_and_checks": ["DFT, for one domain at 0 K, from structures that the learned potential PET-MAD proposed. Each functional has its own relaxations. Against measurements, the static permittivity of stress-free cells in r²SCAN+rVV10 had errors of −31 to +145% (8 values) in HfO2 and its alloys and −11 to +27% (6 values) in ZrO2 and its alloys."], "members": [{"member": "F", "r²SCAN+rVV10": 18.1, "r²SCAN": 18.5, "PBEsol": 19.0, "LDA": 18.0, "HSE06": 17.8}, {"member": "Cl", "r²SCAN+rVV10": 18.9, "r²SCAN": 19.3, "PBEsol": 19.8, "LDA": 18.7, "HSE06": 18.6}, {"member": "H", "r²SCAN+rVV10": 18.0, "r²SCAN": 18.4, "PBEsol": 18.8, "LDA": 17.9, "HSE06": 17.7}], "agreement": {"margin": 0.2, "all methods": {"on_each_member's_sign": {"agree": 3, "disagree": 0}, "on_each_pair's_order": {"agree": 2, "disagree": 0, "too_close_to_tell": 1}}, "r²SCAN against r²SCAN+rVV10": {"on_each_member's_sign": {"agree": 3, "disagree": 0}, "on_each_pair's_order": {"agree": 2, "disagree": 0, "too_close_to_tell": 1}, "mean_difference": 0.4, "mean_absolute_difference_as_percent_of_the_mean_size": 2.2, "mean_absolute_difference_in_changes_between_members_as_percent_of_their_mean_size": 0.0}, "PBEsol against r²SCAN+rVV10": {"on_each_member's_sign": {"agree": 3, "disagree": 0}, "on_each_pair's_order": {"agree": 2, "disagree": 0, "too_close_to_tell": 1}, "mean_difference": 0.867, "mean_absolute_difference_as_percent_of_the_mean_size": 4.7, "mean_absolute_difference_in_changes_between_members_as_percent_of_their_mean_size": 11.1}, "LDA against r²SCAN+rVV10": {"on_each_member's_sign": {"agree": 3, "disagree": 0}, "on_each_pair's_order": {"agree": 2, "disagree": 0, "too_close_to_tell": 1}, "mean_difference": -0.133, "mean_absolute_difference_as_percent_of_the_mean_size": 0.7, "mean_absolute_difference_in_changes_between_members_as_percent_of_their_mean_size": 11.1}, "HSE06 against r²SCAN+rVV10": {"on_each_member's_sign": {"agree": 3, "disagree": 0}, "on_each_pair's_order": {"agree": 2, "disagree": 0, "too_close_to_tell": 1}, "mean_difference": -0.3, "mean_absolute_difference_as_percent_of_the_mean_size": 1.6, "mean_absolute_difference_in_changes_between_members_as_percent_of_their_mean_size": 0.0}}}]}